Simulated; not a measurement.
{"formula": "CeCuOTe", "space_group": "P2_1/m", "property": "band gap and magnetic moments under pressure", "method": {"name": "r²SCAN, from cells of slightly less and more volume with the shape and atoms relaxed, at 0 K", "program": "dft", "known_error": "In our tests of r²SCAN on nine mostly stiff crystals without moments, the gap's dE/d ln V was on average 1.0 eV from the measured one and its dE/dP 7 meV per GPa, though a soft crystal's error per GPa can be many times that, and those tests say nothing of a magnet's slopes."}, "notes": ["The slopes leave out spin–orbit coupling, which can change them.", "The remaining notes are on the crystal's structure and ground state.", "r²SCAN leaves the 4f electron of trivalent Ce at the Fermi level, which can make an insulator a metal. A partly filled 4f shell has several states in r²SCAN, and a calculation can end in one that is up to 0.1 eV per atom above the lowest.", "Beside the open 4f shell of trivalent Ce, Eu or Yb, the gap in r²SCAN usually opens at the 4f levels, and was 4 to 8 times too narrow in our tests on five oxides.", "r²SCAN can choose the wrong magnetic order, or give one to a crystal that really has none."], "caution": "The crystal's structure or ground state is in some doubt; see the notes after the results.", "values": {"gap_slope_with_pressure_meV_per_GPa": -43.9, "gap_slope_with_log_volume_eV": 3.08, "least_direct_gap_slope_with_log_volume_eV": 3.08, "log_moment_slope_with_log_volume": 0.11, "hydrostatic_bulk_modulus_GPa": 70.1}, "structure": {"cell": {"a": 4.149, "b": 4.136, "c": 9.338, "beta": 91.48}, "sites": [["Ce", "2e", 0.2372, 0.25, 0.3752], ["Cu", "2e", 0.7878, 0.25, 0.0011], ["O", "2e", 0.7503, 0.25, 0.4983], ["Te", "2e", 0.2685, 0.25, 0.8245]], "relaxed_in": "r²SCAN", "starting_structure": "a calculated one from the Materials Project"}, "ground_state": {"method": "r²SCAN", "program": "dft", "energy_above_hull_meV_per_atom": 14, "band_gap_eV": 0.42, "band_gap_with_spin_orbit_eV": 0.39, "magnetic_order": "ferromagnetic", "kind_of_order_is_decided_in_this_method": false}, "notes_on_the_results": {"notes": ["With 2% less and more volume (steps of 0.02 in ln V), and the shape and atoms relaxed, in the same magnetic order, the pressure changes by +1.46 and −1.34 GPa, which is a bulk modulus of 70.1 GPa. Each 1% of volume changes a by 0.24%, b by 0.22% and c by 0.54%, and the angles too.", "The r²SCAN gap changes by −63 meV when squeezed and by +60 meV when stretched, so dE/d ln V is 3.08 eV and dE/dP is −43.9 meV per GPa.", "The gap stays direct, so the least direct gap has nearly the same slope.", "The integral of the spin density's size, which is 0.27 μB per atom, changes by −0.22% when squeezed and by +0.22% when stretched, so d ln m/d ln V is 0.11. The net moment doesn't change.", "The remaining notes are on the crystal's structure and ground state.", "The crystal's relaxation began in space group P4/nmm with 8 atoms in the primitive cell, and didn't keep that symmetry.", "The magnetic order is undecided, since an order that lay near or below parallel spins in rougher runs has no final run on this structure."]}, "run_times": {"this_property": ["r²SCAN relaxation in a fixed cell, 9 runs (16 atoms, 126 k-points, spin-polarised): from 3.7 min (4 steps) to 29 min (8 steps) on 16 vCPUs (AMD EPYC), summing to 2.3 h.", "r²SCAN relaxation in a fixed cell, with its SCF unconverged, 5 runs (16 atoms, 126 k-points, spin-polarised): 3.1 to 4.0 min each on 16 vCPUs (AMD EPYC), summing to 17 min.", "r²SCAN single point, 3 runs (8 atoms, 252 k-points, spin-polarised): 2.2 to 2.9 min each on 16 vCPUs (AMD EPYC), summing to 7.5 min.", "r²SCAN single point with band energies, 3 runs (8 atoms, 252 k-points, bands at 75 k-points, spin-polarised): 2.3 to 3.5 min each on 16 vCPUs (AMD EPYC), summing to 8.4 min.", "Together these used 45 vCPU-hours."]}}